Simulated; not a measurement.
{"material": "amorphous Zr₂Al₂O₇", "defect": "interstitial O", "method": "These results are calculated by density functional theory, in the hybrid HSE06 unless a key names another functional. The film is modelled by 6 periodic cells, with no surface, which were chosen from 8 for a low energy and a wide gap. First the learned potential PET-MAD-S 1.6 quenched them from the melt at about 60 K/ps, with springs to keep hot anions from pairing. r²SCAN then aged each by keeping whichever of over 100 local disturbances lowered it, and r²SCAN+rVV10 relaxed it to zero stress. Plain r²SCAN then relaxed its atoms once more. Each site is a random hollow of a cell. The film only relaxes about the defect, and isn't melted or annealed with it. The search can move the defect by a bond or more, and to another place at each charge. Our plane-wave PAW DFT code relaxed each charge at fixed volume and spin, first in r²SCAN (500 eV) from distorted starts and from the neighbouring charges' structures, and then in HSE06 (450 eV) from the best of those, at Γ. Spin–orbit coupling and zero-point motion are left out. Charged cells have Kumagai and Oba's correction, and vertical levels that of Gake et al., both in our own code, with the film's dielectric constants from perturbation theory in r²SCAN, at Γ in one to three of its cells.", "known_error": "In our tests, mostly on vacancies, H and main-group guests in oxides and nitrides, a site's thermodynamic level in HSE06 moved by 0.05 eV in VASP at the same structures (root mean square), by 0.2 in a cell four times as large, and by 0.2 with 60% more starts, which moved a mean of six sites by 0.1. Most hardly moved, and a few by 1 eV or more. Those starts moved HSE06's vertical levels by 0.4 eV, and formation energies in both HSE06 and r²SCAN by 0.2, apart from two sites in Si₃N₄. Where we compared them, HSE06's gaps of such cells lay from about 1.5 eV under measured ones (SiO₂ and AlN) to about 1 over (Nb₂O₅), so whether a level near an edge is in a real film's gap isn't settled.", "check_against_measurements": "In HSE06, eleven vertical levels in amorphous oxides were 0.9 eV from measured absorption, photoemission and detrapping energies (root mean square), which misses our bar of 0.6, though an absorption also has the attraction that these leave out. The error in a change was 1.2 eV, against 2.1 for predicting none. HSE06's thermodynamic levels in two silicate glasses failed against redox potentials in melts: under 80% of pairs were in order, and changes were worse than predicting none. A melt compensates each charge and these cells don't, and the errors follow the defect's charge, by about 1 eV for each unit.", "definitions": "A level is the Fermi level at which two relaxed charges are equal in energy, whatever barrier lies between them. A vertical level keeps the atoms of its first charge, and has no attraction between electron and hole. Each method's edges are its own highest filled and lowest empty levels of the same cell with nothing added. They can be tail states, and they and the film's own traps can lie on the miscoordinated atoms that a fast quench leaves. U is the level at which a charge gains an electron less that at which it loses one. It is given only at sites where every carrier is on or beside the defect, so its mean needn't be the difference of the mean levels. A carrier counts as spread if under about half of it lies in a sphere of 15 atoms' volume. So small a cell can't hold a shallow, hydrogen-like state. A state with no unpaired electron is spin-restricted. Each method has its own state of each charge, which is the lowest that it found, except that one with a spread carrier has to be 0.7 eV lower to count, and one with a carrier trapped elsewhere 0.5 eV. Charges that weren't tried can be lower, as the film itself can trap further carriers. A bond is any contact within 0.45 Å of the covalent radii's sum that no third atom bridges at over 80°. Formation energies have the Fermi level at the method's own valence edge, and exchange atoms with O₂ molecules. They leave out what the glass itself gained, where undoing the defect shows a gain. An atom's spin or share is that in its Voronoi cell.", "charges_tried": ["+1", "0", "−1", "−2"], "site": "3 of 6", "place_angstrom": [4.99, 2.96, 5.72], "the_host_cells_atoms_by_number_of_bonds_in_r2scan": {"Al": {"4": 6, "5": 11, "6": 3}, "O": {"2": 1, "3": 41, "4": 27, "5": 1}, "Zr": {"6": 5, "7": 9, "8": 6}}, "structure_before_relaxing_made_from_the_r2scan_host": {"lattice_angstrom": [[10.714, -0.112, -0.117], [-0.111, 10.955, 0.181], [-0.117, 0.184, 10.579]], "positions_angstrom": {"Al1": [8.22, 5.97, 4.53], "Al2": [-0.12, 9.54, 8.45], "Al3": [1.67, 11.92, 8.99], "Al4": [3.03, 5.37, 9.95], "Al5": [2.36, 6.04, 5.57], "Al6": [3.88, 1.42, 3.73], "Al7": [2.24, 8.37, 7.06], "Al8": [3.09, 9.42, 4.25], "Al9": [5.32, 5.04, 1.35], "Al10": [0.44, 10.5, 5.94], "Al11": [8.19, 6.18, 1.5], "Al12": [6.21, 10.92, 4.42], "Al13": [10.07, 7.25, 6.2], "Al14": [9.05, 4.87, 7.51], "Al15": [2.43, 8.72, 9.98], "Al16": [0.48, 9.7, 2.77], "Al17": [6.4, 0.67, 9.99], "Al18": [9.58, 0.92, 4.0], "Al19": [8.04, 8.99, 10.18], "Al20": [10.27, 1.46, 7.39], "O21": [3.46, 7.43, 6.14], "O22": [1.35, 4.75, 6.34], "O23": [5.18, 2.95, 7.46], "O24": [4.55, 4.38, 10.53], "O25": [7.58, 3.0, 1.59], "O26": [10.49, 10.19, 4.18], "O27": [0.03, 1.33, 9.42], "O28": [7.52, 8.66, 8.51], "O29": [3.18, 10.85, 3.2], "O30": [9.52, 5.05, 0.88], "O31": [9.71, 9.64, 9.77], "O32": [1.08, 7.31, 6.11], "O33": [3.54, 7.08, 9.63], "O34": [7.69, 10.77, 10.78], "O35": [8.66, 0.64, 7.5], "O36": [5.28, 4.23, 2.88], "O37": [8.04, 10.95, 4.48], "O38": [4.25, 8.09, 3.63], "O39": [9.62, 4.55, 9.16], "O40": [3.62, 9.01, 1.01], "O41": [9.45, 2.41, 0.06], "O42": [1.24, 5.3, 9.75], "O43": [9.86, 9.13, 6.68], "O44": [9.32, 5.28, 5.77], "O45": [4.66, 10.03, 5.07], "O46": [3.22, 2.28, 2.34], "O47": [9.79, 1.19, 2.27], "O48": [10.56, 1.17, 5.52], "O49": [6.85, 3.41, 5.56], "O50": [5.54, 9.14, 7.09], "O51": [0.85, 3.25, 1.36], "O52": [8.86, 7.26, 0.18], "O53": [2.43, 5.87, 3.78], "O54": [8.99, 2.66, 4.07], "O55": [9.31, 3.02, 7.04], "O56": [4.94, 0.8, 0.14], "O57": [1.74, 8.62, 3.27], "O58": [7.41, 7.53, 2.46], "O59": [2.77, 5.2, 1.28], "O60": [2.07, 10.51, 10.01], "O61": [8.18, 5.06, 3.06], "O62": [6.55, 6.13, 5.12], "O63": [6.73, 2.38, 9.48], "O64": [6.9, 5.35, 0.56], "O65": [1.14, 8.31, 8.6], "O66": [1.11, 2.54, 7.71], "O67": [3.78, 1.5, 5.49], "O68": [9.22, 7.45, 4.58], "O69": [6.28, -2.27, 10.36], "O70": [6.42, 0.61, 5.99], "O71": [7.17, 8.8, 5.33], "O72": [0.19, 4.42, 3.54], "O73": [3.35, 1.3, 7.99], "O74": [9.58, 9.36, 1.94], "O75": [1.88, 2.93, 4.71], "O76": [3.47, 9.21, 8.28], "O77": [1.38, 7.54, 0.54], "O78": [9.65, 6.64, 7.86], "O79": [4.77, 6.65, 1.66], "O80": [1.06, -0.05, 1.41], "O81": [2.39, 2.13, 10.19], "O82": [5.61, 6.62, 7.51], "O83": [6.43, 9.87, 2.97], "O84": [0.66, 10.96, 7.73], "O85": [7.36, 4.45, 8.02], "O86": [3.86, 4.81, 5.86], "O87": [3.2, 4.16, 8.53], "O88": [5.94, 11.2, 8.5], "O89": [2.13, 9.81, 5.86], "O90": [5.67, 1.46, 3.52], "Zr91": [3.04, 0.32, 0.98], "Zr92": [10.71, 3.5, 5.26], "Zr93": [9.77, 0.45, 11.0], "Zr94": [5.72, 4.83, 6.61], "Zr95": [4.5, 0.0, 6.83], "Zr96": [7.2, 2.18, 7.24], "Zr97": [2.76, 7.1, 2.16], "Zr98": [7.54, 9.91, 7.02], "Zr99": [5.23, 8.06, 8.8], "Zr100": [9.63, 3.32, 2.13], "Zr101": [2.14, 3.94, 2.8], "Zr102": [8.36, 9.04, 3.54], "Zr103": [10.45, 6.58, 9.86], "Zr104": [5.53, 8.5, 1.83], "Zr105": [5.37, 7.84, 5.46], "Zr106": [7.83, 4.01, 10.19], "Zr107": [4.36, 2.7, 9.4], "Zr108": [0.49, 3.38, 9.95], "Zr109": [6.79, 3.18, 3.46], "Zr110": [2.87, 3.12, 6.61], "O111": [4.99, 2.96, 5.72]}}, "gap_in_hse06_ev": 5.06, "gap_in_r2scan_ev": 3.94, "levels": [{"charges": "+1/0", "above_valence_edge_in_hse06_ev": 0.93, "below_conduction_edge_in_hse06_ev": 4.13, "above_valence_edge_in_r2scan_ev": 0.22}, {"charges": "0/−1", "above_valence_edge_in_hse06_ev": 2.02, "below_conduction_edge_in_hse06_ev": 3.04, "above_valence_edge_in_r2scan_ev": 1.05}, {"charges": "−1/−2", "above_valence_edge_in_hse06_ev": 1.52, "below_conduction_edge_in_hse06_ev": 3.54, "above_valence_edge_in_r2scan_ev": 0.95}, {"charges": "0/−2", "above_valence_edge_in_hse06_ev": 1.77, "below_conduction_edge_in_hse06_ev": 3.29, "above_valence_edge_in_r2scan_ev": 1.0}], "vertical_levels": [{"from_charge": "+1", "to_charge": "0", "above_valence_edge_in_hse06_ev": 3.24, "below_conduction_edge_in_hse06_ev": 1.83}, {"from_charge": "−1", "to_charge": "0", "above_valence_edge_in_hse06_ev": -0.19, "below_conduction_edge_in_hse06_ev": 5.26, "notes_on_hse06": ["Here it lies within the valence band."]}, {"from_charge": "−1", "to_charge": "−2", "above_valence_edge_in_hse06_ev": 3.21, "below_conduction_edge_in_hse06_ev": 1.85}, {"from_charge": "−2", "to_charge": "−1", "above_valence_edge_in_hse06_ev": 0.26, "below_conduction_edge_in_hse06_ev": 4.81}], "u_by_charge_in_hse06_ev": {"0": 1.09, "−1": -0.5}, "states_in_hse06": [{"charge": "+1", "unpaired_electrons": 1, "carriers": "on or beside the defect", "lowest_of_the_charges_tried_at_fermi_levels": "below 0.93 eV", "formation_energy_in_hse06_ev": -0.22, "formation_energy_in_r2scan_ev": 0.37, "correction_included_in_hse06_ev": 0.18, "bonds_of_the_added_O": "O at 1.44, Zr at 2.13, Zr at 2.42 Å", "O_atoms_that_moved_over_1.2_angstrom_and_may_have_moved_the_defect": 2, "new_bonds_between_anions": ["O86–O111 at 1.44 Å"], "atoms_with_most_spin": [{"atom": "O75", "spin": 0.56, "from_the_added_atom_angstrom": 2.7, "bonds": "Al at 1.79, Zr at 2.14, Zr at 2.80 Å"}, {"atom": "O67", "spin": 0.39, "from_the_added_atom_angstrom": 2.5, "bonds": "Al at 1.78, Zr at 2.13, Zr at 2.32 Å"}], "other_minima": [{"uncorrected_energy_over_this_in_hse06_ev": 0.24, "unpaired_electrons": 1}], "unpaired_electrons_tried_in_either_method": [1, 3], "starts": {"HSE06": 2, "r²SCAN": 24}, "largest_force_ev_per_angstrom": 0.028, "relaxed_positions_of_atoms_that_moved_over_0.15_angstrom": {"Al5": [2.19, 6.15, 5.44], "Al6": [4.04, 1.39, 3.68], "Al10": [0.99, 11.19, 5.84], "Al13": [10.01, 7.39, 6.32], "Al16": [0.57, 9.86, 2.9], "Al20": [10.16, 1.45, 7.51], "O21": [3.36, 7.48, 6.01], "O22": [1.39, 4.64, 6.09], "O26": [10.83, 10.53, 4.29], "O36": [5.4, 4.25, 2.77], "O43": [9.58, 9.06, 6.86], "O44": [9.23, 5.11, 5.82], "O48": [10.33, 1.36, 5.65], "O53": [2.26, 5.97, 3.66], "O55": [9.14, 2.99, 7.24], "O66": [1.0, 2.64, 7.76], "O67": [3.93, 1.45, 5.45], "O72": [0.47, 3.89, 3.71], "O74": [9.66, 9.43, 2.14], "O75": [1.9, 1.79, 5.29], "O82": [5.44, 6.63, 7.41], "O85": [7.26, 4.58, 8.09], "O86": [3.83, 4.97, 5.67], "O88": [5.81, 11.28, 8.51], "O89": [2.33, 9.93, 5.91], "Zr92": [10.48, 3.46, 5.44], "Zr101": [2.3, 4.02, 2.73], "O111": [3.57, 3.86, 4.79]}}, {"charge": "0", "unpaired_electrons": 0, "carriers": "on or beside the defect", "lowest_of_the_charges_tried_at_fermi_levels": "above 0.93 eV and below 1.77 eV", "formation_energy_in_hse06_ev": 0.71, "formation_energy_in_r2scan_ev": 0.58, "bonds_of_the_added_O": "O at 1.45, Al at 2.01, Zr at 2.15, Zr at 2.19 Å", "O_atoms_that_moved_over_1.2_angstrom_and_may_have_moved_the_defect": 1, "new_bonds_between_anions": ["O75–O111 at 1.45 Å"], "other_minima": [{"uncorrected_energy_over_this_in_hse06_ev": 0.14, "unpaired_electrons": 0}], "unpaired_electrons_tried_in_either_method": [0, 2], "starts": {"HSE06": 3, "r²SCAN": 29}, "largest_force_ev_per_angstrom": 0.019, "relaxed_positions_of_atoms_that_moved_over_0.15_angstrom": {"O22": [1.4, 4.6, 6.12], "O46": [3.22, 2.22, 2.17], "O48": [10.42, 1.15, 5.58], "O67": [3.87, 1.39, 5.57], "O72": [0.35, 4.15, 3.57], "O75": [1.65, 2.3, 4.92], "Zr92": [10.58, 3.42, 5.32], "Zr101": [2.21, 3.96, 2.57], "O111": [2.76, 3.1, 4.46]}}, {"charge": "−1", "unpaired_electrons": 1, "carriers": "on or beside the defect", "formation_energy_in_hse06_ev": 2.73, "formation_energy_in_r2scan_ev": 1.63, "correction_included_in_hse06_ev": 0.01, "bonds_of_the_added_O": "Al at 1.88, Zr at 2.09, Zr at 2.18 Å", "O_atoms_that_moved_over_1.2_angstrom_and_may_have_moved_the_defect": 1, "atoms_with_most_spin": [{"atom": "O111", "spin": 0.49}, {"atom": "O75", "spin": 0.43, "from_the_added_atom_angstrom": 2.1, "bonds": "Al at 1.85, Zr at 2.16, Zr at 2.29 Å"}], "unpaired_electrons_tried_in_either_method": [1], "starts": {"HSE06": 1, "r²SCAN": 28}, "largest_force_ev_per_angstrom": 0.027, "relaxed_positions_of_atoms_that_moved_over_0.15_angstrom": {"Al6": [3.89, 1.61, 3.74], "Al10": [0.96, 11.23, 5.83], "Al16": [0.57, 9.85, 2.89], "Al20": [10.13, 1.43, 7.53], "O21": [3.41, 7.55, 5.99], "O22": [1.42, 4.6, 6.07], "O26": [10.82, 10.56, 4.26], "O35": [8.56, 0.57, 7.67], "O43": [9.62, 9.04, 6.84], "O44": [9.28, 5.1, 5.8], "O46": [3.26, 2.2, 2.11], "O48": [10.2, 1.26, 5.69], "O55": [9.13, 2.98, 7.22], "O66": [0.96, 2.63, 7.76], "O67": [3.99, 1.36, 5.54], "O72": [0.42, 3.97, 3.63], "O74": [9.66, 9.41, 2.15], "O75": [1.58, 2.01, 5.25], "O85": [7.28, 4.56, 8.1], "O86": [3.88, 4.98, 6.02], "O88": [5.82, 11.3, 8.51], "O89": [2.29, 9.95, 5.9], "Zr92": [10.57, 3.37, 5.4], "Zr101": [2.27, 3.94, 2.63], "O111": [3.13, 3.2, 4.38]}}, {"charge": "−2", "unpaired_electrons": 0, "lowest_of_the_charges_tried_at_fermi_levels": "above 1.77 eV", "formation_energy_in_hse06_ev": 4.25, "formation_energy_in_r2scan_ev": 2.58, "correction_included_in_hse06_ev": 0.26, "bonds_of_the_added_O": "Al at 1.82, Zr at 2.01, Zr at 2.15 Å", "O_atoms_that_moved_over_1.2_angstrom_and_may_have_moved_the_defect": 2, "unpaired_electrons_tried_in_either_method": [0], "starts": {"HSE06": 2, "r²SCAN": 12}, "largest_force_ev_per_angstrom": 0.019, "relaxed_positions_of_atoms_that_moved_over_0.15_angstrom": {"Al6": [3.92, 1.65, 3.7], "Al10": [0.91, 11.26, 5.88], "Al16": [0.57, 9.87, 2.92], "Al20": [10.07, 1.41, 7.59], "O21": [3.4, 7.6, 5.98], "O22": [1.46, 4.57, 6.05], "O26": [10.82, 10.58, 4.28], "O30": [9.65, 5.11, 0.97], "O35": [8.51, 0.55, 7.76], "O36": [5.44, 4.27, 2.75], "O43": [9.61, 9.01, 6.85], "O44": [9.33, 5.13, 5.85], "O46": [3.26, 2.18, 2.07], "O48": [10.07, 1.18, 5.75], "O55": [9.06, 2.97, 7.23], "O66": [0.84, 2.66, 7.82], "O67": [4.01, 1.35, 5.5], "O72": [0.46, 3.91, 3.68], "O73": [3.23, 1.34, 7.87], "O74": [9.66, 9.4, 2.18], "O75": [1.55, 1.97, 5.4], "O85": [7.26, 4.59, 8.12], "O86": [3.9, 5.06, 6.04], "O88": [5.76, 11.33, 8.51], "O89": [2.27, 9.98, 5.93], "Zr92": [10.63, 3.27, 5.47], "Zr101": [2.31, 3.93, 2.71], "Zr110": [2.98, 3.08, 6.38], "O111": [3.38, 3.29, 4.29]}}]}